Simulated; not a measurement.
{"formula": "TlMnAuS2", "space_group": "Cmme", "property": "magnetic ground state among collinear orders", "method": {"name": "r²SCAN", "program": "dft", "known_error": "On insulators without a U in our tests, it told rightly whether a magnet has a net moment or is an antiferromagnet in 124 of 135, missed measured ordered moments by 0.4 μB on average, and gave an order to 9 of 22 that really have none. Its competing phases and elements may have used any of our builds. Put on one zero, their energies agreed within 0.13 meV per atom in nine of ten, but about one magnetic run in fifty ended in another state."}, "notes": ["The moments are spins alone, and a site's is that within a sphere whose radius is about 0.4 of its atom's shortest bond.", "The values with spin–orbit coupling rest on a further run, with no atom moved and the spins started along c. All the others leave it out.", "With spin–orbit coupling a gap in r²SCAN is usually too narrow, so it needn't be nearer the real one than the gap without."], "caution": "Some of these results are doubtful; see the notes after them.", "values": {"magnetic_order": "antiferromagnetic", "kind_of_order_is_decided_in_this_method": true, "net_moment_μB_per_formula_unit": 0.0, "site_moments_μB": {"Mn": [4.01, -4.01]}, "with_spin_orbit": {"sizes_of_spin_moments_μB": {"Mn": 4.0}}, "without_it_on_the_same_k_points": {"sizes_of_spin_moments_μB": {"Mn": 4.01}}, "list_of_orders": [{"order": "the ground state's order (spins opposed in all of the Mn–Mn pairs at 2.99 Å, all at 5.95 Å, none at 5.99 Å and none at 6.56 Å)", "energy_meV_per_magnetic_atom": -273}, {"order": "spins opposed in all of the Mn–Mn pairs at 2.99 Å, all at 5.95 Å, none at 5.99 Å and all at 6.56 Å", "energy_meV_per_magnetic_atom": -272}, {"order": "spins opposed in all of the Mn–Mn pairs at 2.99 Å, none at 5.95 Å, none at 5.99 Å and all at 6.56 Å", "energy_meV_per_magnetic_atom": -269}, {"order": "spins opposed in half of the Mn–Mn pairs at 2.99 Å, all at 5.95 Å, all at 5.99 Å and half at 6.56 Å", "energy_meV_per_magnetic_atom": -146}, {"order": "parallel spins", "energy_meV_per_magnetic_atom": 0}]}, "structure": {"cell": {"a": 5.988, "b": 13.117, "c": 5.953}, "sites": [["Tl", "4g", 0, 0.25, 0.2704], ["Mn", "4a", 0.25, 0, 0], ["Au", "4d", 0, 0, 0.5], ["S", "8m", 0, 0.113, 0.8029]], "relaxed_in": "r²SCAN", "starting_structure": "a calculated one from the Alexandria database"}, "ground_state": {"method": "r²SCAN", "program": "dft", "energy_above_hull_meV_per_atom": 22}, "notes_on_the_results": {"notes": ["By their coarse meshes of k-points, the list's energies can be several meV off.", "Spins are opposed in all of the Mn–Mn pairs at 2.99 Å.", "This is the lowest state found from 17 collinear starts. The list's distances and energies, per Mn, are from rougher runs with fewer k-points, on one structure close to the final one. With the two compared states relaxed and with the full k-points, this state lies 230 meV per Mn below parallel spins. The list leaves out further states, from −141 up.", "Without a U, the gap in r²SCAN of a compound with moments on an open d shell can be several times too narrow."]}}